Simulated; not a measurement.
{"formula": "KBe2B3O7", "space_group": "C2/c", "property": "effective masses", "method": {"name": "r²SCAN without spin–orbit coupling or phonons, as the bare bands' conductivity masses, averaged over each edge's carriers at 300 K", "program": "The DFT code and BoltzTraP2 26.3.1", "known_error": "We have no test on bands as narrow as its holes', whose masses depend strongly on the functional, and whose real carriers often hop as small polarons, while in our tests the electrons' masses of 12 semiconductors were 8% off HSE06's."}, "notes": ["A carrier's mass is the harmonic mean over directions.", "The distance to the next band is the least at one k-point, among the states within 0.1 eV of the edge.", "Coordinates of k are in the reciprocal axes of the conventional cell.", "The remaining notes are on the crystal's structure and ground state.", "The gap in r²SCAN is typically 20 to 30% too narrow, by our tests."], "structure": {"cell": {"a": 10.395, "b": 8.984, "c": 6.531, "beta": 114.71}, "sites": [["K", "4e", 0, 0.1777, 0.25], ["Be", "8f", 0.1545, 0.2097, 0.843], ["B", "4e", 0, 0.5502, 0.25], ["B", "8f", 0.2485, 0.0193, 0.1836], ["O", "4e", 0, 0.7024, 0.25], ["O", "8f", 0.1142, 0.4661, 0.2643], ["O", "8f", 0.1502, 0.0705, 0.6969], ["O", "8f", 0.2211, 0.1658, 0.1174]], "relaxed_in": "r²SCAN", "starting_structure": "a measured one from the Crystallography Open Database"}, "values": {"electron_mass_mₑ": 0.58, "electron_masses_by_direction_mₑ": {"at 8° from the normal to the ab plane": 0.43, "at 8° from a": 0.67, "along b": 0.7}, "electron_density_of_states_mass_mₑ": 0.58, "effective_density_of_conduction_states_at_300_K_per_cm3": 1.1e+19, "conduction_bottom_at": "Γ", "distance_to_the_next_conduction_band_eV": 0.95, "hole_mass_mₑ": 4.1, "hole_masses_by_direction_mₑ": {"along b": 2.0, "along [10−1]": 5.9, "at 25° from the normal to the ab plane": 13}, "hole_density_of_states_mass_mₑ": 6.9, "effective_density_of_valence_states_at_300_K_per_cm3": 4.6e+20, "valence_top_at": "near k = (0, 0.5, 0)", "distance_to_the_next_valence_band_eV": 0.03}, "ground_state": {"method": "r²SCAN", "program": "dft", "energy_above_hull_meV_per_atom": 8, "magnetic_order": "none"}, "run_times": {"this_property": ["r²SCAN single point with band energies, 5 runs (26 atoms, 36 k-points): from 9 s (bands at 66 k-points) to 19 s (bands at 296 k-points) on 16 vCPUs (AMD EPYC), summing to 68 s.", "BoltzTraP2, band interpolation and Boltzmann transport (26 atoms, 6 bands, 501 irreducible k-points): 10 s on 4 vCPUs (AMD EPYC).", "Together these used 19 vCPU-minutes."]}}